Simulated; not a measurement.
{"formula": "SrLaCu2AmO6", "space_group": "I4mm", "property": "effective masses", "method": {"name": "r²SCAN without spin–orbit coupling or phonons, as the bare bands' conductivity masses, averaged over each edge's carriers at 300 K", "program": "The DFT code and BoltzTraP2 26.3.1"}, "notes": ["A carrier's mass is the harmonic mean over directions.", "The distance to the next band is the least at one k-point, among the states within 0.1 eV of the edge.", "The masses are averaged over magnetic domains.", "The moments are held in their order, which a real crystal may have lost at 300 K. Another order, even of nearly the same energy, can halve or double a heavy mass.", "Values are capped at 50 mₑ. A heavier mass is only rough, and the interpolation's noise can make it far too light.", "In reality an actinide's 5f bands are much changed by spin–orbit coupling and by correlation, which are left out, so the figures for any edge that is made of them are only a rough guide.", "The remaining notes are on the crystal's structure and ground state.", "Nearly all the compounds of Am from which the hull is built are copies of like elements' compounds, so a missing competing phase is likelier than usual.", "r²SCAN binds monovalent Cu in oxides too weakly against divalent Cu and the metal, by about 0.1 eV for each Cu atom in our test against measurement. So it makes Cu₂O unstable against CuO and Cu, though the real one is stable.", "A partly filled 5f shell has several states in r²SCAN, and a calculation can end in one that is up to 0.1 eV per atom above the lowest, with another gap and another ranking of the magnetic orders. In our tests against measurement, r²SCAN bound trivalent americium too weakly, by about 0.8 eV for each Am atom, and tetravalent by 0.4. So it can make americium divalent where it really isn't.", "The ground state's moments on americium are the spins alone, without the orbital moments that spin–orbit coupling brings. In trivalent americium, the usual kind, the orbital moment cancels the spin, so americium may really have no moment.", "r²SCAN puts the filled 5f levels of americium too high and the empty ones too low, so the real gap may be much wider than r²SCAN's, as it was by 1.5 to 2 eV in our tests of three dioxides.", "With spin–orbit coupling a gap in r²SCAN is usually too narrow, so it needn't be nearer the real one than the gap without.", "r²SCAN can choose the wrong magnetic order, or give one to a crystal that really has none."], "caution": "Some of these results are doubtful; see the notes after them.", "values": {"electron_mass_mₑ": 2.0, "electron_masses_by_direction_mₑ": {"in the ab plane": 1.3, "along c": "over 50"}, "electron_density_of_states_mass_mₑ": 4.0, "effective_density_of_conduction_states_at_300_K_per_cm3": 2e+20, "distance_to_the_next_conduction_band_of_its_spin_eV": 0.02, "hole_mass_mₑ": 4.9, "hole_masses_by_direction_mₑ": {"in the ab plane": 3.3, "along c": "over 50"}, "hole_density_of_states_mass_mₑ": 5.3, "effective_density_of_valence_states_at_300_K_per_cm3": 3.1e+20, "distance_to_the_next_valence_band_of_its_spin_eV": 0.06}, "structure": {"cell": {"a": 3.833, "c": 19.688}, "sites": [["Sr", "2a", 0, 0, 0], ["La", "2a", 0, 0, 0.3601], ["Cu", "2a", 0, 0, 0.5913], ["Cu", "2a", 0, 0, 0.7639], ["Am", "2a", 0, 0, 0.1778], ["O", "2a", 0, 0, 0.4729], ["O", "2a", 0, 0, 0.8763], ["O", "4b", 0, 0.5, 0.1025], ["O", "4b", 0, 0.5, 0.2571]], "relaxed_in": "r²SCAN", "starting_structure": "a guess, made by putting other elements into another crystal's structure, with its cell estimated from like compounds, by learned potentials and a fit to DFT's volumes"}, "ground_state": {"method": "r²SCAN", "program": "dft", "energy_above_hull_meV_per_atom": 56, "magnetic_order": "antiferromagnetic"}, "notes_on_the_results": {"notes": ["Spin–orbit coupling, which is left out, takes much of r²SCAN's gap, so the real masses may be far from these, and even several times lighter.", "Electrons: 1.32 mₑ in the ab plane and 1100 along c, with a harmonic mean of 1.97. Their density-of-states mass, with all bands and valleys, is 3.97 mₑ. At the edge's own wavevector, the next band of its spin lies 0.03 eV higher. Among the states within 0.1 eV of the edge, that vertical distance falls to about 0.02 eV.", "Holes: 3.33 mₑ in the ab plane and 93 along c, with a harmonic mean of 4.91. Their density-of-states mass, with all bands and valleys, is 5.35 mₑ. At the edge's own wavevector, the next band of its spin lies 0.18 eV lower. Among the states within 0.1 eV of the edge, that vertical distance falls to about 0.06 eV.", "The gap of these bands, 0.16 eV, is well under HSE06's, 2.28, so their edges may be other states than the real ones, or have other shapes.", "The magnetic cell is twice as large as the crystal's primitive cell. That folds the bands, so the next band can be the same one, brought from another wavevector."], "on_the_method": {"known_error": "We have no test on magnets or on bands as narrow as its holes', whose masses depend strongly on the functional, and whose real carriers often hop as small polarons."}}, "run_times": {"this_property": ["r²SCAN single point with band energies, 6 runs (22 atoms, 128 k-points, spin-polarised): from 44 s (bands at 1 k-point) to 2.5 min (bands at 262 k-points) on 16 vCPUs (AMD EPYC), summing to 11 min.", "BoltzTraP2, band interpolation and Boltzmann transport (22 atoms, 10 bands, 468 irreducible k-points): 6 s on 4 vCPUs (AMD EPYC).", "Together these used 3.0 vCPU-hours."]}}